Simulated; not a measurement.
{"formula": "BaRh3As2", "space_group": "C2/m", "property": "Bader charges", "method": {"name": "r²SCAN, with Bader's analysis of the density", "program": "our DFT code", "known_error": "In our tests on over 100 crystals, our DFT code's and VASP's mean charges of an element differed by 0.01 e in the median, and by about 0.3 e at most, in perchlorates, where our DFT code's match a calculation with all the electrons."}, "notes": ["Sites are numbered by element in the order of the structure's list, and are given only where an element's atoms differ by 0.05 e or more.", "A Bader charge is not an oxidation state: in a salt it's usually smaller, and in an alloy it also counts how the atoms share the space.", "Our own script averages the atoms' charges, and gives any maximum of the density on a bond between two like atoms of a non-metal or metalloid to those atoms.", "Electrons between the atoms, as in an electride, count as an atom's unless the density has a maximum there."], "values": {"mean_charges_e": {"Ba": 1.29, "Rh": -0.25, "As": -0.27}, "charges_of_unlike_sites_e": {"Rh1": -0.21, "Rh2": -0.21, "Rh3": -0.33, "As1": -0.22, "As2": -0.32}, "mean_basin_volumes_Å3": {"Ba": 26.5, "Rh": 17.7, "As": 19.8}}, "structure": {"cell": {"a": 15.443, "b": 4.087, "c": 8.308, "beta": 114.57}, "sites": [["Ba", "4i", 0.1444, 0, 0.0646], ["Rh", "4i", 0.0457, 0, 0.3894], ["Rh", "4i", 0.3129, 0, 0.5596], ["Rh", "4i", 0.4049, 0, 0.3397], ["As", "4i", 0.1856, 0, 0.6625], ["As", "4i", 0.4764, 0, 0.7761]], "relaxed_in": "r²SCAN", "starting_structure": "a calculated one from the Alexandria database"}, "ground_state": {"method": "r²SCAN", "program": "our DFT code", "energy_above_hull_meV_per_atom": 35, "magnetic_order": "none"}, "run_times": {"this_property": ["Our DFT code, r²SCAN single point with Bader charges (12 atoms, 432 k-points): 26 s on 16 vCPUs (AMD EPYC)."]}}